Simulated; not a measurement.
{"formula": "LuScCoSi2", "space_group": "C2/m", "property": "Bader charges", "method": {"name": "r²SCAN, with Bader's analysis of the density", "program": "our DFT code", "known_error": "In our tests on over 100 crystals, our DFT code's and VASP's mean charges of an element differed by 0.01 e in the median, and by about 0.3 e at most, in perchlorates, where our DFT code's match a calculation with all the electrons."}, "notes": ["Sites are numbered by element in the order of the structure's list, and are given only where an element's atoms differ by 0.05 e or more.", "A Bader charge is not an oxidation state: in a salt it's usually smaller, and in an alloy it also counts how the atoms share the space.", "Our own script averages the atoms' charges, and gives any maximum of the density on a bond between two like atoms of a non-metal or metalloid to those atoms.", "Electrons between the atoms, as in an electride, count as an atom's unless the density has a maximum there.", "The remaining notes are on the crystal's structure and ground state.", "r²SCAN puts the magnetic metals Cr, Fe and Co too low in energy beside many of their compounds, so one that has been made can seem unstable, most of all where that element is among its competing phases.", "r²SCAN can give a metal moments that are too large, or that the real one lacks, and can choose the wrong order."], "caution": "The crystal's structure or ground state is in some doubt; see the notes after the results.", "structure": {"cell": {"a": 10.003, "b": 3.987, "c": 9.547, "beta": 118.71}, "sites": [["Lu", "4i", 0.1882, 0, 0.105], ["Sc", "4i", 0.0027, 0, 0.3304], ["Co", "4i", 0.2709, 0, 0.623], ["Si", "4i", 0.3562, 0, 0.4363], ["Si", "4i", 0.4944, 0, 0.1297]], "relaxed_in": "r²SCAN", "starting_structure": "a calculated one from the Open Quantum Materials Database"}, "values": {"mean_charges_e": {"Lu": 1.46, "Sc": 1.54, "Co": -0.78, "Si": -1.11}, "charges_of_unlike_sites_e": {"Si1": -0.67, "Si2": -1.55}, "mean_basin_volumes_Å3": {"Lu": 15.5, "Sc": 11.0, "Co": 15.5, "Si": 20.8}}, "ground_state": {"method": "r²SCAN", "program": "our DFT code", "energy_above_hull_meV_per_atom": 16, "magnetic_order": "ferrimagnetic", "kind_of_order_is_decided_in_this_method": false}, "notes_on_the_results": {"notes": ["The remaining notes are on the crystal's structure and ground state.", "The magnetic order is undecided, since the lowest states are too close to rank with confidence."]}, "run_times": {"this_property": ["Our DFT code, r²SCAN single point with Bader charges (20 atoms, 320 k-points, spin-polarised): 16 min on 16 vCPUs (Intel Xeon)."]}}